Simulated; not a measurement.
{"formula": "Ba2La2Co4O11", "space_group": "Pmmm", "property": "magnetic ground state among collinear orders", "method": {"name": "r²SCAN", "program": "dft", "known_error": "On insulators without a U in our tests, it told rightly whether a magnet has a net moment or is an antiferromagnet in 124 of 135, missed measured ordered moments by 0.4 μB on average, and gave an order to 9 of 22 that really have none. Its competing phases and elements may have used any of our builds. Put on one zero, their energies agreed within 0.13 meV per atom in nine of ten, but about one magnetic run in fifty ended in another state."}, "notes": ["The moments are spins alone, and a site's is that within a sphere whose radius is about 0.4 of its atom's shortest bond.", "A label such as Co1 counts that element's sites, in the structure's order."], "caution": "Some of these results are doubtful; see the notes after them.", "values": {"magnetic_order": "antiferromagnetic", "kind_of_order_is_decided_in_this_method": true, "net_moment_μB_per_formula_unit": 0.0, "site_moments_μB": {"Co1": [2.71, -2.71], "Co2": [2.61, -2.61], "O6": [0.13, -0.13]}, "list_of_orders": [{"order": "the ground state's order (spins opposed in all of the Co2–Co2 pairs at 3.74 Å, all of the Co1–Co1 pairs at 3.79 Å, all at 3.83 Å, all of the Co2–Co2 pairs at 3.87 Å and all of the Co1–Co1 pairs at 3.93 Å)", "energy_meV_per_magnetic_atom": -73}, {"order": "spins opposed in all of the Co2–Co2 pairs at 3.74 Å, none of the Co1–Co1 pairs at 3.79 Å, none at 3.83 Å, all of the Co2–Co2 pairs at 3.87 Å and none of the Co1–Co1 pairs at 3.93 Å", "energy_meV_per_magnetic_atom": -68}, {"order": "spins opposed in none of the Co2–Co2 pairs at 3.74 Å, none of the Co1–Co1 pairs at 3.79 Å, all at 3.83 Å, all of the Co2–Co2 pairs at 3.87 Å and none of the Co1–Co1 pairs at 3.93 Å", "energy_meV_per_magnetic_atom": -57}, {"order": "parallel spins", "energy_meV_per_magnetic_atom": 0}]}, "structure": {"cell": {"a": 4.056, "b": 7.623, "c": 7.792}, "sites": [["Ba", "2q", 0, 0, 0.2539], ["La", "2r", 0, 0.5, 0.2367], ["Co", "2o", 0.5, 0.2502, 0], ["Co", "2p", 0.5, 0.2501, 0.5], ["O", "1b", 0.5, 0, 0], ["O", "1d", 0.5, 0, 0.5], ["O", "1f", 0.5, 0.5, 0], ["O", "2m", 0, 0.2639, 0], ["O", "2n", 0, 0.2967, 0.5], ["O", "4v", 0.5, 0.2899, 0.2669]], "relaxed_in": "r²SCAN", "starting_structure": "a calculated one from the Open Quantum Materials Database"}, "ground_state": {"method": "r²SCAN", "program": "dft", "energy_above_hull_meV_per_atom": 25}, "notes_on_the_results": {"notes": ["By their coarse meshes of k-points, the list's energies can be several meV off.", "Spins are opposed in all of the Co1–Co1 pairs at 3.81 Å and in all of the Co2–Co2 pairs at 3.81 Å. The pairs that O bridges at over 140° are Co–O–Co at 3.81 to 4.06 Å (160 to 180°), all opposed.", "This is the lowest state found from 34 collinear starts. The list's distances and energies, per Co, are from rougher runs with fewer k-points, on the structure relaxed from parallel spins. With the two compared states relaxed and with the full k-points, this state lies 119 meV per Co below parallel spins. The list leaves out further states, from −55 up. In the list, the states at −68, −57 and 0 are metals.", "Without a U, the gap in r²SCAN of a compound with moments on an open d shell can be several times too narrow."]}}